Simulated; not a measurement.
{"formula": "HgCdTe2", "space_group": "P3m1", "property": "point defect", "of": {"defect": "Mn on Cd's site"}, "method": {"name": "HSE06 supercell at one k-point, with the atoms held where r²SCAN+rVV10 left them after a search in PBEsol, and corrected for its size", "program": "VASP 6.6.1, with our DFT code for the band gap and the permittivities, and pydefect 0.10.1 for the correction", "known_error": "Twelve levels of V to Ni in five semiconductors, none an oxide or halide, lay 0.2 eV too near the valence band on average and up to 0.75."}, "notes": ["Where Mn has a partly filled d or f shell, its levels are less sure, since its structures and spins come from semilocal functionals, and a hybrid too can misplace such a shell.", "Only the nearest neighbours are listed, so longer bonds may be left out.", "The remaining notes are on the crystal's structure and ground state.", "With spin–orbit coupling a gap in r²SCAN+rVV10 is usually too narrow, so it needn't be nearer the real one than the gap without."], "caution": "Some of these results are doubtful; see the notes after them.", "structure": {"cell": {"a": 4.606, "c": 7.556}, "sites": [["Hg", "1a", 0, 0, 0], ["Cd", "1b", "1/3", "2/3", 0.4985], ["Te", "1a", 0, 0, 0.3747], ["Te", "1b", "1/3", "2/3", 0.8731]], "relaxed_in": "r²SCAN+rVV10", "starting_structure": "a calculated one from the Open Quantum Materials Database"}, "values": {"host_band_gap_eV": 0.61, "stable_charges": [0], "transition_levels": []}, "ground_state": {"method": "r²SCAN+rVV10", "program": "our DFT code", "energy_above_hull_meV_per_atom": 9, "magnetic_order": "none"}, "notes_on_the_results": {"notes": ["Charges from +3 to −1 were calculated, in a supercell of 48 atoms whose images lie 11.9 Å apart. There, at one mean-value k-point, away from Γ, VASP relaxed 27 defect structures with PBEsol, and then, with r²SCAN+rVV10, the best at each charge that the defect held. A relaxation stops, often at its first step in the second functional, once it is predicted to gain under 4 meV more in the first or 8 meV in the second, and that gain is counted. One that runs out of steps may have up to 50 meV left. The size correction (after Kumagai and Oba) uses a static permittivity of 14.0 to 14.4 by axis, from our DFT code's perturbation theory with r²SCAN. That functional gives this crystal a direct gap of only 0.24 eV, so the permittivity is a rough one, from a coarse k-mesh that avoids the points of high symmetry.", "VASP then ran HSE06 on five of the defect's structures and on the perfect cell, with the atoms held. Those are the states that were stable in r²SCAN or might become so, with any other spin that lay lowest in PBEsol but that neither of the two could hold, and the hybrid hasn't tested any other charge. The valence-band top is the perfect cell's highest level, moved by r²SCAN's step from its k-point to the true top, and the gap of 0.6 eV is HSE06's by our DFT code. Spin–orbit coupling is left out, and may narrow that gap by up to a few tenths of an eV.", "The defect is neutral at every Fermi level, with no level found in the gap. No positive state was found to be stable in the gap. No negative state was found to be stable in the gap.", "Counting from the valence-band top, the study from r²SCAN+rVV10's energies, in the same gap, has no level in the gap.", "At a charge of 0, with five unpaired electrons and 97% of the atoms' spin on one Mn, it has 4 Te at 2.73 Å, where Cd had 4 Te at 2.82 Å.", "In HSE06 some of the charge is in a band at a charge of +3, +2, +1 and −1, so those are left out.", "Another form of this crystal is 5 meV per atom lower, so this one may be unstable to a distortion that this supercell can't hold.", "The remaining notes are on the crystal's structure and ground state.", "In r²SCAN+rVV10, a gap as narrow as this crystal's is often half the real one, or less."]}, "run_times": {"this_property": ["Our DFT code, r²SCAN single point, 2 runs (4 atoms): 4 s (75 k-points) and 8 s (320 k-points) on 4 vCPUs (AMD EPYC).", "Our DFT code, r²SCAN single point with band energies, 4 runs (4 atoms, 196 k-points): from 7 s (bands at 7 k-points) to 11 s (bands at 117 k-points) on 4 vCPUs (AMD EPYC), summing to 35 s.", "Our DFT code, HSE06 single point (4 atoms, 144 k-points): 26 s on 16 vCPUs (AMD EPYC).", "Our DFT code, HSE06 single point with band energies (4 atoms, 144 k-points, bands at 4 k-points): 45 s on 16 vCPUs (AMD EPYC).", "Our DFT code, r²SCAN DFPT permittivity and Born charges with their ground state (4 atoms, 75 k-points): 2.5 min on 4 vCPUs (AMD EPYC).", "Our DFT code, r²SCAN DFPT Γ-point phonons with their ground state (4 atoms, 75 k-points): 6.7 min on 4 vCPUs (AMD EPYC).", "pydefect, finite-size charge corrections, 35 runs: 2 to 3 s each on 4 vCPUs, summing to 83 s.", "Its runs, timed or not, include those on the perfect crystal, and the semilocal search for the defect's structures."]}}